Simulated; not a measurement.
{"material": "Pm-3m VRh₃(100) on I4/mmm HfH₂(101)", "family": "joints between two conductors", "design": {"substrate": "HfH2", "film": "VRh3", "fit": 1}, "method": "One abrupt interface between two stoichiometric slabs in vacuum, at 0 K, with the film strained to the substrate. Indices are on the axes of each space group's standard setting. Each crystal was relaxed beforehand in r²SCAN+rVV10 in VASP. The learned potential PET-MAD ranked its faces and endings, and with D3 chose the arrangement, and but for magnetic metals and some other magnets set the film's thinning and inner displacements and each slab's far face, which DFT holds as they are. r²SCAN+rVV10 in our DFT code (PAW, 480 eV, dipole correction) relaxed up to 6 Å on each side of the interface, and the same atoms of each slab alone, for up to three pairs of endings. The values are those of the pair with the highest work of separation less the cost of its two cuts, which is the potential's less what the bare slabs gain in DFT.", "check_against_measurements": {"summary": "The works were compared with published values for 30 pairs. The 6 pairs of solid elements, whose values rest on estimated surface energies, were 0.27 J/m² off (root mean square), but the 24 of a metal on a carbide, nitride or boride, mostly measured as liquid drops and then raised by 28% (the median by which the solid metals' calculated surface energies exceed their liquids' measured surface tensions), were 1.3 J/m² too high on average, and their differences hardly beat predicting none (1.15 against 1.26 J/m²). The work functions of 41 faces, nearly all of elements, were 0.31 eV off, and 0.11 eV too low on average. Works between other compounds, and the distance, are unchecked. About a fifth of the library was added after this comparison: most of its magnets, ordered alloys and semimetals, every crystal of over 24 atoms, and those with Pr, Nd or a noble gas.", "properties": {"work of separation": {"bar": "missed, with an error in a change of 1.18 J/m², against a bar of 0.45 and 1.44 for predicting no change", "least_change_taken_as_resolved": "1.45 J/m²"}, "contact potential": {"bar": "missed, with an error in a change of 0.41 eV, against a bar of 0.30 and 0.82 for predicting no change", "least_change_taken_as_resolved": "0.45 eV"}}}, "warnings": ["Nothing tests how far the two crystals would react in time, or whether this interface could be grown. Other faces, endings or oxygen contents can give very different values."], "substrate": {"formula": "HfH2", "space_group": "I4/mmm", "lattice_lengths_A": [3.45, 3.45, 4.309], "face": "(101)", "cells_in_the_ending": 1, "outer_planes_before_relaxing": "H, Hf at 0.7 Å, H at 1.3 Å, H at 2.7 Å", "on_the_relaxed_bare_face": "each element's outermost atom lies at a depth of 0.0 Å for H and 0.9 Å for Hf", "bare_work_function_eV": 3.79}, "film": {"formula": "VRh3", "space_group": "Pm-3m", "lattice_lengths_A": [3.769, 3.769, 3.769], "face": "(100)", "cells_in_the_ending": 1, "outer_planes_before_relaxing": "VRh, Rh₂ at 1.9 Å", "on_the_relaxed_bare_face": "each element's outermost atom lies at a depth of 0.0 Å for Rh and 0.3 Å for V", "note": "The lattice lengths are the unstrained crystal's, and the bare levels the strained film's.", "bare_work_function_eV": 5.01}, "fit": "4 cells of VRh₃(100) on 6 of HfH₂(101), with [011] along [10-1], in 57.1 Å² and 136 atoms; the film is strained by +3.6% and −2.9% in the plane and −0.2% along its normal", "values": {"work_of_separation_J_per_m2": 4.2, "shortest_distance_across_A": 1.77, "contact_potential_eV": 1.22}, "standard_errors": {}, "definitions": {"work_of_separation_J_per_m2": "The energy to part the interface into two relaxed slabs, with the film still strained.", "shortest_distance_across_A": "The shortest distance between an atom of the substrate and one of the film.", "contact_potential_eV": "The film's work function less the substrate's, on the bare faces that join."}, "search": ["the learned potential PET-MAD, with D3's dispersion, relaxed 32 placings of 2 pairs of endings, and has a work of separation of 4.24 J/m² for this one", "HfH₂ ends, before relaxing and in one cell of its face, in H, Hf at 0.7 Å, H at 1.3 Å, H at 2.7 Å", "VRh₃ ends, before relaxing and in one cell of its face, in VRh, Rh₂ at 1.9 Å"], "other_endings": ["in the same DFT with VRh₃ ending in Rh₂, VRh at 1.9 Å, which ranks 0.15 J/m² behind: contact potential +0.90 eV and work of separation 4.07 J/m², with a bare work function of 4.69 eV for VRh₃ and Rh–H nearest across (its joined cell's furthest atom, of H, moved 0.43 Å)"], "bonding": "shortest distance across 1.77 Å (Rh–H, the film's atom first); contacts within 1.17 times their covalent radii and 0.7 Å of both atoms' shortest: Rh–H 3.5 per nm² at 1.77–1.78 Å, V–H 7.0 per nm² at 1.84–1.97 Å, Rh–Hf 3.5 per nm² at 2.62 Å", "structure": {"cell_A": [[-4.681, 2.926, 0.0], [-5.485, -8.777, 0.0], [0.0, 0.0, 38.4]], "symbols": "H Hf H H Hf H H Hf H H Hf H H Hf H H Hf H H Hf H H Hf H H Hf H H Hf H H Hf H H Hf H H Hf H H Hf H H Hf H H Hf H H Hf H H Hf H H Hf H H Hf H H Hf H H Hf H H Hf H H Hf H Rh Rh V Rh Rh Rh V Rh Rh Rh V Rh Rh Rh V Rh Rh Rh V Rh Rh Rh V Rh Rh Rh V Rh Rh Rh V Rh Rh Rh V Rh Rh Rh V Rh Rh Rh V Rh Rh Rh V Rh Rh Rh V Rh Rh Rh V Rh Rh Rh V Rh Rh Rh V Rh", "substrate_atoms": 72, "positions_from_the_learned_potential_A": [[-5.92, -4.44, 7.05], [-7.52, -3.44, 7.86], [-4.49, -5.34, 8.55], [-7.75, -3.3, 9.88], [-4.7, -5.2, 10.61], [-6.32, -4.19, 11.28], [-4.86, -5.11, 12.63], [-6.48, -4.09, 13.28], [-8.09, -3.08, 13.96], [-6.57, -4.03, 15.28], [-6.74, -5.92, 16.08], [-5.08, -4.95, 16.61], [-7.35, -1.51, 7.05], [-4.27, -3.44, 7.86], [-5.91, -2.41, 8.55], [-4.5, -3.3, 9.88], [-6.13, -2.28, 10.61], [-3.07, -4.19, 11.28], [-6.28, -2.17, 12.63], [-3.22, -4.08, 13.28], [-4.83, -3.07, 13.96], [-3.3, -4.0, 15.28], [-8.13, -2.98, 16.02], [-6.5, -2.01, 16.61], [-4.09, -1.51, 7.05], [-5.69, -0.52, 7.86], [-2.66, -2.41, 8.55], [-5.92, -0.37, 9.88], [-2.87, -2.28, 10.61], [-4.5, -1.26, 11.28], [-3.02, -2.16, 12.64], [-4.64, -1.16, 13.31], [-6.25, -0.16, 14.0], [-4.69, -1.09, 15.34], [-4.92, -3.06, 16.02], [-3.3, -2.26, 16.93], [-5.52, 1.42, 7.05], [-2.44, -0.52, 7.86], [-4.08, 0.51, 8.55], [-2.67, -0.37, 9.88], [-4.3, 0.65, 10.61], [-1.24, -1.26, 11.28], [-4.45, 0.75, 12.64], [-1.39, -1.16, 13.32], [-2.99, -0.17, 14.0], [-1.47, -1.11, 15.32], [-6.36, -0.09, 16.08], [-4.68, 0.77, 16.75], [-7.75, -7.36, 7.05], [-3.87, 2.41, 7.86], [-0.83, 0.51, 8.55], [-4.1, 2.56, 9.88], [-1.04, 0.65, 10.61], [-2.67, 1.66, 11.28], [-6.68, -8.03, 12.64], [-8.3, -7.01, 13.32], [-9.9, -6.0, 14.01], [-8.37, -6.95, 15.33], [-3.04, -0.06, 16.1], [-6.79, -7.81, 16.75], [-9.18, -4.44, 7.05], [-6.1, -6.37, 7.86], [-7.74, -5.34, 8.55], [-6.33, -6.22, 9.88], [-7.96, -5.2, 10.61], [-4.9, -7.11, 11.28], [-8.11, -5.11, 12.64], [-5.05, -7.02, 13.31], [-6.65, -6.0, 14.0], [-5.12, -6.99, 15.35], [-4.52, 2.78, 16.1], [-8.13, -4.79, 16.93], [-4.07, -1.5, 31.35], [-5.44, -3.69, 31.35], [-3.58, -3.33, 29.67], [-5.93, -1.86, 29.58], [-4.07, -1.5, 27.7], [-5.44, -3.69, 27.7], [-3.59, -3.32, 25.87], [-5.93, -1.86, 25.87], [-4.07, -1.5, 23.99], [-5.44, -3.69, 23.99], [-3.58, -3.33, 22.17], [-5.92, -1.87, 22.11], [-4.08, -1.49, 20.19], [-5.43, -3.69, 20.21], [-3.53, -3.32, 18.5], [-5.95, -1.85, 18.32], [-6.81, -5.88, 31.35], [-2.69, 0.7, 31.35], [-6.32, -7.72, 29.67], [-8.67, -6.25, 29.58], [-6.81, -5.89, 27.7], [-2.7, 0.7, 27.7], [-6.33, -7.71, 25.87], [-8.67, -6.25, 25.87], [-6.81, -5.88, 23.99], [-2.7, 0.7, 23.99], [-6.33, -7.71, 22.18], [-8.68, -6.24, 22.12], [-6.81, -5.88, 20.26], [-2.71, 0.7, 20.25], [-6.39, -7.68, 18.52], [-8.64, -6.31, 18.33], [-7.78, -2.23, 31.35], [-9.15, -4.42, 31.35], [-7.29, -4.06, 29.67], [-4.96, -5.52, 29.58], [-7.78, -2.23, 27.7], [-9.16, -4.42, 27.7], [-7.3, -4.06, 25.87], [-4.96, -5.52, 25.87], [-7.78, -2.23, 23.99], [-9.15, -4.42, 23.99], [-7.29, -4.06, 22.17], [-4.95, -5.52, 22.11], [-7.78, -2.25, 20.21], [-9.17, -4.42, 20.19], [-7.28, -4.11, 18.5], [-4.98, -5.5, 18.32], [-5.04, 2.16, 31.35], [-6.41, -0.03, 31.35], [-4.55, 0.33, 29.67], [-2.22, -1.13, 29.58], [-5.04, 2.16, 27.7], [-6.41, -0.03, 27.7], [-4.56, 0.33, 25.87], [-2.21, -1.13, 25.87], [-5.04, 2.16, 23.99], [-6.41, -0.03, 23.99], [-4.56, 0.33, 22.18], [-2.23, -1.13, 22.12], [-5.05, 2.17, 20.25], [-6.42, -0.04, 20.26], [-4.61, 0.37, 18.52], [-2.14, -1.13, 18.33]], "relaxed_positions_A": [[-5.92, -4.44, 7.05], [-7.52, -3.44, 7.86], [-4.49, -5.34, 8.55], [-7.75, -3.3, 9.88], [-4.7, -5.2, 10.61], [-6.32, -4.19, 11.28], [-4.88, -5.09, 12.64], [-6.52, -4.06, 13.31], [-8.12, -3.06, 14.0], [-6.6, -4.01, 15.31], [-6.79, -5.89, 16.08], [-5.13, -4.95, 16.64], [-7.35, -1.51, 7.05], [-4.27, -3.44, 7.86], [-5.91, -2.41, 8.55], [-4.5, -3.3, 9.88], [-6.13, -2.28, 10.61], [-3.07, -4.19, 11.28], [-6.3, -2.15, 12.64], [-3.26, -4.05, 13.31], [-4.87, -3.05, 14.0], [-3.34, -3.99, 15.31], [-8.17, -2.95, 16.06], [-6.53, -1.98, 16.65], [-4.09, -1.51, 7.05], [-5.69, -0.52, 7.86], [-2.66, -2.41, 8.55], [-5.92, -0.37, 9.88], [-2.87, -2.28, 10.61], [-4.5, -1.26, 11.28], [-3.04, -2.15, 12.64], [-4.67, -1.13, 13.33], [-6.29, -0.14, 14.02], [-4.74, -1.08, 15.37], [-4.97, -3.05, 16.06], [-3.31, -2.15, 16.96], [-5.52, 1.42, 7.05], [-2.44, -0.52, 7.86], [-4.08, 0.51, 8.55], [-2.67, -0.37, 9.88], [-4.3, 0.65, 10.61], [-1.24, -1.26, 11.28], [-4.47, 0.77, 12.64], [-1.42, -1.13, 13.33], [-3.03, -0.14, 14.04], [-1.5, -1.09, 15.35], [-6.41, -0.07, 16.08], [-4.75, 0.82, 16.73], [-7.75, -7.36, 7.05], [-3.87, 2.41, 7.86], [-0.83, 0.51, 8.55], [-4.1, 2.56, 9.88], [-1.04, 0.65, 10.61], [-2.67, 1.66, 11.28], [-6.71, -8.01, 12.64], [-8.34, -6.99, 13.33], [-9.94, -5.98, 14.04], [-8.41, -6.93, 15.35], [-3.08, -0.04, 16.14], [-6.86, -7.77, 16.73], [-9.18, -4.44, 7.05], [-6.1, -6.37, 7.86], [-7.74, -5.34, 8.55], [-6.33, -6.22, 9.88], [-7.96, -5.2, 10.61], [-4.9, -7.11, 11.28], [-8.14, -5.09, 12.64], [-5.08, -7.0, 13.33], [-6.68, -5.98, 14.02], [-5.16, -6.95, 15.37], [-4.56, 2.81, 16.13], [-8.25, -4.84, 16.97], [-4.1, -1.48, 31.37], [-5.47, -3.68, 31.37], [-3.61, -3.32, 29.69], [-5.96, -1.85, 29.6], [-4.1, -1.48, 27.73], [-5.47, -3.68, 27.73], [-3.61, -3.31, 25.89], [-5.95, -1.85, 25.89], [-4.1, -1.48, 24.01], [-5.47, -3.68, 24.01], [-3.61, -3.32, 22.18], [-5.93, -1.87, 22.14], [-4.11, -1.48, 20.2], [-5.45, -3.69, 20.23], [-3.57, -3.3, 18.53], [-5.99, -1.84, 18.33], [-6.84, -5.87, 31.37], [-2.72, 0.71, 31.37], [-6.35, -7.7, 29.69], [-8.7, -6.24, 29.6], [-6.84, -5.87, 27.73], [-2.73, 0.71, 27.73], [-6.36, -7.7, 25.89], [-8.7, -6.24, 25.89], [-6.84, -5.87, 24.01], [-2.73, 0.71, 24.01], [-6.36, -7.7, 22.19], [-8.72, -6.22, 22.14], [-6.83, -5.88, 20.3], [-2.75, 0.72, 20.25], [-6.42, -7.66, 18.51], [-8.68, -6.27, 18.35], [-7.81, -2.21, 31.37], [-9.18, -4.41, 31.37], [-7.32, -4.05, 29.69], [-4.99, -5.51, 29.6], [-7.81, -2.22, 27.73], [-9.18, -4.41, 27.73], [-7.33, -4.04, 25.89], [-4.99, -5.51, 25.89], [-7.81, -2.22, 24.01], [-9.18, -4.41, 24.01], [-7.32, -4.05, 22.18], [-4.96, -5.52, 22.14], [-7.79, -2.23, 20.23], [-9.19, -4.4, 20.2], [-7.32, -4.09, 18.53], [-5.01, -5.48, 18.33], [-5.07, 2.17, 31.37], [-6.43, -0.02, 31.37], [-4.58, 0.34, 29.69], [-2.25, -1.12, 29.6], [-5.07, 2.17, 27.73], [-6.44, -0.02, 27.73], [-4.58, 0.34, 25.89], [-2.24, -1.12, 25.89], [-5.07, 2.17, 24.01], [-6.44, -0.02, 24.01], [-4.58, 0.35, 22.19], [-2.27, -1.1, 22.14], [-5.09, 2.19, 20.25], [-6.43, -0.03, 20.3], [-4.65, 0.38, 18.51], [-2.2, -1.12, 18.36]], "largest_force_eV_per_A": 0.036}, "run_times": ["structure search with the learned potential PET-MAD and D3 (136 atoms): 342 s on 16 vCPUs (AMD EPYC).", "r²SCAN+rVV10 relaxation of a slab in our DFT code, 5 runs (64 to 136 atoms): 105 to 580 s each on 16 vCPUs (AMD EPYC, Intel Xeon).", "r²SCAN+rVV10 single point of a slab in our DFT code, 5 runs (64 to 136 atoms): 62 to 402 s each on 16 vCPUs (Intel Xeon)."]}